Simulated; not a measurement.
{"formula": "KN3", "space_group": "I4/mcm", "property": "Seebeck coefficient against doping and temperature", "of": {"carriers": "electrons"}, "method": {"name": "Boltzmann equation at a constant relaxation time, on HSE06's bands with spin–orbit coupling, as our own script fitted them to its levels and r²SCAN's", "program": "The DFT code and BoltzTraP2 26.3.1", "known_error": "In our only tests with gaps over 1 eV in r²SCAN, on three oxides and TiCoSb, whose gaps reach 2.2 eV, it fell short of all 14 measured coefficients, typically by a third."}, "notes": ["BoltzTraP2 interpolated the bands from 79 k-points that symmetry leaves distinct, and misses further points near the edges by about 1 meV.", "Each mass is that of one parabolic band with as many electrons and the same conductivity or Seebeck coefficient.", "The values without an axis are for grains of all orientations side by side.", "While one sign of carrier conducts, the coefficient depends on how the relaxation time changes with energy, and not on its length. The second set of values has scattering in proportion to the density of states, which in doped crystals missed measurements by more, nearly always falling short, and sometimes had the wrong sign.", "Doping only moves the Fermi level in the static crystal's bands, which is crude at 10²¹ per cm³. Phonon drag and polarons are left out, and whether the crystal can be so doped or so heated isn't calculated.", "The remaining notes are on the crystal's structure and ground state.", "r²SCAN makes azides too stable beside N₂. So an azide can seem stable though the real one would release energy by giving off N₂.", "The gap in r²SCAN is typically 20 to 30% too narrow, by our tests."], "structure": {"cell": {"a": 6.101, "c": 7.018}, "sites": [["K", "4a", 0, 0, 0.25], ["N", "4d", 0, 0.5, 0], ["N", "8h", 0.1363, 0.6363, 0]], "relaxed_in": "r²SCAN", "starting_structure": "a measured one from the Crystallography Open Database"}, "values": {"net_doping_per_cm3": [1e+18, 1e+19, 1e+20, 1e+21], "seebeck_coefficient_microvolt_per_K": {"300 K": [-515, -319, -140, -61], "600 K": [-620, -422, -235, -114], "900 K": [-697, -499, -307, -153]}, "seebeck_coefficient_with_scattering_by_density_of_states_microvolt_per_K": {"300 K": [-462, -268, -99, -2], "600 K": [-550, -353, -164, -27], "900 K": [-606, -408, -215, -56]}, "seebeck_coefficient_by_axis_microvolt_per_K": {"a": {"300 K": [-515, -319, -141, -59], "600 K": [-619, -422, -234, -110], "900 K": [-694, -496, -304, -148]}, "c": {"300 K": [-513, -317, -138, -68], "600 K": [-622, -425, -239, -129], "900 K": [-711, -513, -322, -174]}}, "conductivity_over_relaxation_time_1e18_per_ohm_m_s": {"300 K": [0.025, 0.25, 2.4, 21], "600 K": [0.023, 0.23, 2.3, 20], "900 K": [0.021, 0.21, 2.1, 19]}, "conductivity_over_relaxation_time_by_axis_1e18_per_ohm_m_s": {"a": {"300 K": [0.03, 0.3, 3.0, 26], "600 K": [0.029, 0.29, 2.8, 25], "900 K": [0.026, 0.26, 2.6, 22]}, "c": {"300 K": [0.013, 0.13, 1.3, 11], "600 K": [0.012, 0.12, 1.2, 11], "900 K": [0.012, 0.12, 1.1, 11]}}, "fermi_level_above_the_conduction_band_bottom_eV": {"300 K": [-0.09, -0.03, 0.06, 0.25], "600 K": [-0.24, -0.12, 0.02, 0.23], "900 K": [-0.42, -0.24, -0.05, 0.19]}, "conductivity_mass_in_electron_masses": {"300 K": [1.1, 1.1, 1.2, 1.4], "600 K": [1.2, 1.2, 1.2, 1.4], "900 K": [1.3, 1.3, 1.4, 1.5]}, "seebeck_mass_in_electron_masses": {"300 K": [1.2, 1.2, 1.2, 2.1], "600 K": [1.3, 1.3, 1.4, 2.1], "900 K": [1.6, 1.6, 1.7, 2.1]}, "highest_power_factor_over_relaxation_time_1e10_W_per_m_K2_s": {"300 K": 7.7, "600 K": 26, "900 K": 43}, "doping_at_that_power_factor_per_cm3": {"300 K": 1e+21, "600 K": 1e+21, "900 K": 1e+21}, "seebeck_coefficient_at_that_power_factor_microvolt_per_K": {"300 K": -61, "600 K": -114, "900 K": -153}, "with_a_coefficient_of_at_least_100_microvolt_per_K": {"highest_power_factor_over_relaxation_time_1e10_W_per_m_K2_s": {"300 K": 4.7}, "doping_at_that_power_factor_per_cm3": {"300 K": 1e+20}, "seebeck_coefficient_at_that_power_factor_microvolt_per_K": {"300 K": -128}}, "gap_of_these_bands_eV": 5.53}, "ground_state": {"method": "r²SCAN", "program": "dft", "energy_above_hull_meV_per_atom": 0, "magnetic_order": "none"}, "notes_on_the_results": {"notes": ["The bands are r²SCAN's, corrected by a fit to HSE06's own levels at 57 k-points. Near the edges the fit misses a point that is left out of it by about 2 meV, on average.", "The bands have a gap of 5.53 eV, against a gap of 4.67 eV in r²SCAN with spin–orbit coupling.", "Within 0.3 eV of their bottom, the conduction bands have minima at the zone-boundary point k = (0, 0, 1) (one valley), at the zone-boundary point k = (0, 0, 1) (one valley, 0.21 eV higher) and at the zone-boundary point k = (0.5, 0.5, 0) (2 valleys, 0.26 eV higher). Here k is in the reciprocal axes of the conventional cell. Valleys with a barrier of under 15 meV between them count as one.", "The highest power factor is sought among the dopings of 10¹⁷ to 10²¹ per cm³ that give the coefficient the carriers' own sign, and leave the Fermi level within 0.5 eV of the gap. At 300, 600 and 900 K it is still rising at one of those limits. At 300 K its coefficient is under 100 μV/K in size, so the carriers' own conduction of heat would leave a poor thermoelectric."]}, "run_times": {"this_property": ["r²SCAN+SOC single point with band energies, 2 runs (8 atoms, 4×4×4 k-mesh): 6 s (bands at 40 k-points) and 9 s (bands at 63 k-points) on 16 vCPUs (AMD EPYC).", "r²SCAN+SOC single point with band energies (8 atoms, 4×4×4 k-mesh, bands at 9 k-points): 7 s on 4 vCPUs (AMD EPYC).", "Gaussian-process model of a hybrid's correction to the bands, 3 runs: 1 s each on 4 vCPUs (Intel Xeon), summing to 3 s.", "HSE06+SOC single point with band energies, 2 runs (8 atoms, 45 k-points, light settings): 32 s (bands at 20 k-points) and 45 s (bands at 28 k-points) on 16 vCPUs (AMD EPYC).", "BoltzTraP2, band interpolation and Boltzmann transport (8 atoms, 8 bands, 79 irreducible k-points): 6 s on 4 vCPUs (AMD EPYC).", "BoltzTraP2, band interpolation and search for valleys (8 atoms, 8 bands, 79 irreducible k-points): 2 s on 4 vCPUs (Intel Xeon).", "Together these used 26 vCPU-minutes."]}}